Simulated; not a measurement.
{"formula": "Na4PbO4", "space_group": "P-1", "property": "point defect", "of": {"defect": "O vacancy", "site": ["O", "2i", 0.0147, 0.685, 0.6225]}, "method": {"name": "r²SCAN supercell at one k-point, searched from several starting structures in PBEsol, corrected for its size, and set against HSE06's band edges", "program": "VASP 6.6.1, with our DFT code for the band edges and the permittivity, and pydefect 0.10.1 for the correction", "known_error": "Seven anion vacancies' levels were 0.6 eV from measured ones on average; formation energies were 0.5 eV off for Schottky and Frenkel pairs, nearly all in halides, and a like calculation of neutral oxygen vacancies was 0.8 eV off."}, "notes": ["Only the nearest neighbours are listed, so longer bonds may be left out. In such a compound of Pb, HSE06's gap may be too wide as well as too narrow, and the levels' depths err with it. The edges' error also passes into the formation energies of charged states, and of those with a shallow or localised carrier.", "The remaining notes are on the crystal's structure and ground state.", "The gap in r²SCAN is typically 20 to 30% too narrow, by our tests."], "caution": "Some of these results are doubtful; see the notes after them.", "structure": {"cell": {"a": 5.931, "b": 5.936, "c": 8.965, "alpha": 70.93, "beta": 82.49, "gamma": 68.76}, "sites": [["Na", "2i", 0.2214, 0.1121, 0.2054], ["Na", "2i", 0.2357, 0.9808, 0.5677], ["Na", "2i", 0.2461, 0.564, 0.4086], ["Na", "2i", 0.2518, 0.7481, 0.9949], ["Pb", "2i", 0.225, 0.3389, 0.7709], ["O", "2i", 0.0107, 0.1155, 0.8041], ["O", "2i", 0.0147, 0.685, 0.6225], ["O", "2i", 0.3419, 0.348, 0.9734], ["O", "2i", 0.4915, 0.1996, 0.6146]], "relaxed_in": "r²SCAN", "starting_structure": "a calculated one from the Materials Project"}, "values": {"host_band_gap_eV": 2.81, "stable_charges": [2, 1, 0], "further_charges_may_be_stable": true, "transition_levels": [{"charges": "+2/+1", "above_valence_band_eV": 1.16, "below_conduction_band_eV": 1.66}, {"charges": "+1/0", "above_valence_band_eV": 1.53, "below_conduction_band_eV": 1.29}], "formation_energy_with_fermi_level_at_valence_band_top_eV": {"+2": -2.33, "+1": -1.17, "0": 0.36}, "formation_energy_with_fermi_level_in_mid_gap_eV": 0.24, "growth_for_these_energies": {"favours_the_defect": "most", "chemical_potentials_from_elements_at_0_K_eV": {"O": -1.71}, "in_equilibrium_with": ["the phases into which the crystal would decompose, in its place", "solid Na₂PbO₃ from the Materials Project", "solid Na₆PbO₅ from the Materials Project", "solid Na₆Pb₂O₅ (structure by analogy)"]}, "opposite_growth": {"chemical_potentials_from_elements_at_0_K_eV": {"O": -1.1}, "in_equilibrium_with": ["the phases into which the crystal would decompose, in its place", "O₂ gas at 1000 K and 1 bar"], "adds_to_formation_energy_eV": 0.61}, "unpaired_electrons": {"+2": 0, "+1": 1, "0": 0}, "capture_of_a_carrier": {"charge_before": 0, "captures": "hole", "zero_phonon_line_eV": 1.53, "relaxation_energy_eV": 0.7, "mean_phonon_energy_meV": 38, "huang_rhys_factor": 18.2, "classical_barrier_to_nonradiative_capture_eV": 0.24, "emission_peak_if_radiative_eV": 0.83, "emission_width_at_300_K_eV": 0.49}}, "ground_state": {"method": "r²SCAN", "program": "our DFT code", "energy_above_hull_meV_per_atom": 22, "magnetic_order": "none"}, "notes_on_the_results": {"notes": ["Charges from +2 to 0 were calculated, in a supercell of 54 atoms whose images lie 9.8 Å apart. There, at one mean-value k-point, away from Γ, VASP relaxed nine defect structures with PBEsol, and then, with r²SCAN, the best at each charge that the defect held. A relaxation stops, often at its first step in the second functional, once it is predicted to gain under 4 meV more in the first or 8 meV in the second, and that gain is counted. One that runs out of steps may have up to 50 meV left. The size correction (after Kumagai and Oba) uses a static permittivity of 6.7 to 8.5 by axis. Of three sites it is on the one that is lowest at a charge of +2, by 0.52 and 0.70 eV in PBEsol. Its other charges were started only there, and on another site its levels may differ. Of the four sites that O has, only three were calculated.", "Aligned by the mean electrostatic potential, HSE06's valence-band top lies 0.70 eV below r²SCAN's, and its conduction-band bottom 0.30 eV above r²SCAN's, whose gap is 1.82 eV with the supercell's settings. These values leave out spin–orbit coupling, which hardly changes the ground state's gap. Unless it is said below, a deep level stays put while those edges move, so its depth changes by that edge's shift.", "At a charge of +2, one Pb atom nearby moves 1.0 Å away from the site, and then has 4 O at 2.01 to 2.37 Å. At a charge of +1, with one unpaired electron and 91% of the atoms' spin on three O and one Pb, its nearest Pb (at first 2.08 Å away) moves about 0.15 Å inwards, and its 4 nearest Na (at first 2.29 to 2.45 Å away) move about 0.3 Å outwards. At a charge of 0, its nearest Pb (at first 2.08 Å away) moves about 0.4 Å inwards, and its 4 nearest Na (at first 2.29 to 2.45 Å away) move about 0.2 Å outwards.", "These energies put the crystal 22 meV per atom above its competing phases of other formulas, which is within the functional's error, so it is taken as level with them, which narrows the chemical potentials' range or fixes them.", "At a charge of 0 the defect can capture a hole from the valence-band top, which frees 1.53 eV. The atoms then move, by 4.1 amu^½ Å in mass-weighted distance, and give 0.70 eV to phonons, so the emission peaks at 0.83 eV. Of that relaxation, 0.32 eV is the correction for the cell's size, mostly for the ions' polarisation beyond it. The motion and its forces are only those within the cell. By the forces that set off that motion, the phonons' mean energy is 38 meV, and so the Huang–Rhys factor is 18. That makes the band 0.39 eV wide at half its height in the cold, and 0.49 eV at 300 K. The two states' parabolas cross 0.24 eV up, which is the classical barrier to capture without light. Any error in HSE06's gap passes into these energies. Stiff modes rule the phonons' mean energy, so the Huang–Rhys factor is a lower bound. The hole is taken from its band's edge, though by this method it first traps itself in this crystal, by 0.72 eV, which would lower the zero-phonon line by as much. In our tests in GaN, this method's emission peaks were 0.15 to 0.9 eV too low.", "No run was made at a negative charge, since the search stops where PBEsol shows no level of the defect's own for more electrons, so such a state isn't ruled out.", "O₂ is taken as no richer than at 1000 K and 1 bar, and all else is at 0 K. With the Fermi level less than 1.17 eV above the valence-band top its energy is below zero, so it would form until it had pushed the Fermi level back.", "The remaining notes are on the crystal's structure and ground state.", "Learned potentials relaxed some other structures of this formula and put them higher, and DFT didn't calculate them, so one may still be lower."]}, "run_times": {"this_property": ["Our DFT code, r²SCAN single point (18 atoms, 32 k-points): 19 s on 4 vCPUs (AMD EPYC).", "Our DFT code, HSE06 single point (18 atoms, 32 k-points): 1.8 min on 16 vCPUs (AMD EPYC).", "Our DFT code, r²SCAN single point with band energies (18 atoms, 75 k-points, bands at 4 k-points): 8 s on 16 vCPUs (AMD EPYC).", "Our DFT code, r²SCAN DFPT Γ-point phonons, permittivity and Born charges with their ground state (18 atoms, 60 k-points, further k-points of its own for the field's response): 94 s on 16 vCPUs (AMD EPYC).", "pydefect, finite-size charge corrections, 10 runs: 2 to 4 s each on 4 vCPUs, summing to 24 s.", "Its runs, timed or not, include those on the perfect crystal, and any on an element, but not those behind its hull of competing phases."]}}